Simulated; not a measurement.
{"formula": "SrZr(PO4)2", "space_group": "P-1", "property": "Bader charges", "method": {"name": "r²SCAN, with Bader's analysis of the density", "program": "our DFT code", "known_error": "In our tests on over 100 crystals, our DFT code's and VASP's mean charges of an element differed by 0.01 e in the median, and by about 0.3 e at most, in perchlorates, where our DFT code's match a calculation with all the electrons."}, "notes": ["Sites are numbered by element in the order of the structure's list, and are given only where an element's atoms differ by 0.05 e or more.", "A Bader charge is not an oxidation state: in a salt it's usually smaller, and in an alloy it also counts how the atoms share the space.", "Our own script averages the atoms' charges, and gives any maximum of the density on a bond between two like atoms of a non-metal or metalloid to those atoms.", "The remaining notes are on the crystal's structure and ground state.", "The gap in r²SCAN is typically 20 to 30% too narrow, by our tests."], "structure": {"cell": {"a": 5.143, "b": 7.753, "c": 7.911, "alpha": 92.6, "beta": 95.97, "gamma": 90.35}, "sites": [["Sr", "2i", 0.1988, 0.0241, 0.2705], ["Zr", "2i", 0.1614, 0.5268, 0.2224], ["P", "2i", 0.2847, 0.2492, 0.872], ["P", "2i", 0.2995, 0.7098, 0.6251], ["O", "2i", 0.0617, 0.6858, 0.7281], ["O", "2i", 0.0878, 0.2574, 0.7091], ["O", "2i", 0.192, 0.4175, 0.9663], ["O", "2i", 0.2387, 0.0872, 0.961], ["O", "2i", 0.2697, 0.5803, 0.4732], ["O", "2i", 0.3105, 0.8971, 0.5778], ["O", "2i", 0.4301, 0.7266, 0.1679], ["O", "2i", 0.4518, 0.3335, 0.2594]], "relaxed_in": "r²SCAN", "starting_structure": "a calculated one from the Materials Project"}, "values": {"mean_charges_e": {"Sr": 1.72, "Zr": 2.78, "P": 3.88, "O": -1.53}, "charges_of_unlike_sites_e": {"O1": -1.52, "O2": -1.52, "O3": -1.51, "O4": -1.57, "O5": -1.5, "O6": -1.58, "O7": -1.54, "O8": -1.53}, "mean_basin_volumes_Å3": {"Sr": 17.6, "Zr": 9.9, "P": 2.8, "O": 15.5}}, "ground_state": {"method": "r²SCAN", "program": "our DFT code", "energy_above_hull_meV_per_atom": 5, "magnetic_order": "none"}, "run_times": {"this_property": ["Our DFT code, r²SCAN single point with Bader charges (24 atoms, 128 k-points): 22 s on 16 vCPUs (AMD EPYC)."]}}